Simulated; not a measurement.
{"formula": "C10H13NO5Rh", "space_group": "P-1", "property": "refractive index and optical absorption", "method": {"name": "r²SCAN+rVV10 by independent particles, moved to HSE06's gap, without excitons, local fields, phonons or spin–orbit coupling", "program": "dft", "known_error": "In our tests on three crystals of molecules or rare-gas atoms the refractive index was 6 to 9% too high, partly because their relaxed cells are denser than the measured ones."}, "notes": ["If this gap lies between the filled and the empty d levels of Rh, excitations within that shell can absorb light far below it.", "The onsets rest on HSE06's gap, which is too narrow in such crystals, and leave out excitons, which lower a real edge and so take back much of that error, or reverse it. In our two tests, that gap lay 0.3 and 0.4 eV above the measured edge of absorption.", "Coordinates of k are in the reciprocal axes of the conventional cell.", "The remaining notes are on the crystal's structure and ground state.", "In a crystal of molecules, the gap in r²SCAN+rVV10 was typically 35 to 45% narrower than by G₀W₀ in our tests."], "caution": "Some of these results are doubtful; see the notes after them.", "structure": {"cell": {"a": 6.991, "b": 8.041, "c": 10.454, "alpha": 91.21, "beta": 96.49, "gamma": 115.01}, "sites": [["N", "2i", 0.1316, 0.3906, 0.23], ["H", "2i", 0.0413, 1.0118, 0.3741], ["H", "2i", 0.018, 0.8706, 0.0493], ["H", "2i", 0.0322, 0.4844, 0.6882], ["H", "2i", 0.0916, 0.8359, 0.3043], ["H", "2i", 0.0977, 0.0957, 0.7796], ["H", "2i", 0.2459, 0.9405, 0.54], ["H", "2i", 0.2722, 0.2535, 0.1344], ["H", "2i", 0.3307, 0.5864, 0.8716], ["H", "2i", 0.3043, 0.7537, 0.1763], ["H", "2i", 0.2793, 0.8903, 0.7031], ["H", "2i", 0.427, 0.9605, 0.102], ["H", "2i", 0.4258, 0.2849, 0.8485], ["H", "2i", 0.5016, 0.0445, 0.6363], ["Rh", "2i", 0.3736, 0.4648, 0.4039], ["C", "2i", 0.0266, 0.7828, 0.9723], ["C", "2i", 0.0342, 0.5665, 0.7726], ["C", "2i", 0.0327, 0.1181, 0.6855], ["C", "2i", 0.1355, 0.2851, 0.1301], ["C", "2i", 0.2004, 0.625, 0.8737], ["C", "2i", 0.1988, 0.7376, 0.9761], ["C", "2i", 0.2033, 0.2597, 0.6206], ["C", "2i", 0.3533, 0.9201, 0.6148], ["C", "2i", 0.3726, 0.8104, 0.0888], ["C", "2i", 0.4008, 0.7635, 0.5738], ["O", "2i", 0.1538, 0.2823, 0.5045], ["O", "2i", 0.3021, 0.6709, 0.468], ["O", "2i", 0.3868, 0.3487, 0.6861], ["O", "2i", 0.4602, 0.2634, 0.3517], ["O", "2i", 0.4558, 0.233, 0.9276]], "relaxed_in": "r²SCAN+rVV10", "starting_structure": "a measured one from the Crystallography Open Database"}, "values": {"refractive_index_at_long_wavelengths": 1.79, "electronic_permittivity": 3.19, "refractive_index_at_589_nm": 1.83, "refractive_index_at_589_nm_by_polarisation": {"at 50° from b": 1.64, "at 39° from a": 1.79, "at 44° from c": 2.04}, "birefringence_at_long_wavelengths": 0.338, "birefringence_at_589_nm": 0.395, "abbe_number": 22, "onset_of_direct_absorption_at_1_per_μm_eV": 3.77, "onset_above_band_gap_eV": 0.02, "onset_of_direct_absorption_at_10_per_μm_eV": 3.8, "direct_absorption_at_589_nm_per_μm": 0, "efficiency_of_an_ideal_solar_cell_0.5_μm_thick_by_direct_absorption_percent": 0.3}, "ground_state": {"method": "r²SCAN+rVV10", "program": "dft", "energy_above_hull_meV_per_atom": 171, "magnetic_order": "none"}, "notes_on_the_results": {"notes": ["Every transition is moved up by 1.40 eV, which makes the least direct gap 3.77 eV, as in HSE06. That is also its band gap, to within 0.02 eV.", "The transition across r²SCAN+rVV10's least direct gap, at the zone-boundary point k = (0.5, 0, 0), is weak: its Kane energy 2|p|²/m is 0.02 eV, as a mean over polarisations. The first transition at that point whose mean Kane energy is 1 eV or more lies 1.36 eV higher. But absorption is strong just above that gap, so the transition across the least direct gap doesn't describe the edge.", "Some polarisation reaches 1 per μm at 3.77 eV, and at 3.85 eV all of them do, a spread of 0.08 eV. The first polarisation lies at 48° from c and the last at 50° from c, 90° apart.", "Up to 11 eV, the mean ε₂, smoothed by 0.1 eV, has 7 peaks, of which the lowest in energy and the most prominent are 1.4 at 3.9 eV, 4.6 at 5.1 eV, 3.6 at 6.7 eV and 2.3 at 8.5 eV.", "Spin–orbit coupling, which is left out, narrows the band gap by 0.07 eV, and may move the onsets by as much.", "The remaining notes are on the crystal's structure and ground state.", "Its volume ends 8% smaller than in the measured structure from which it began. The calculation leaves out thermal and zero-point expansion."]}, "run_times": {"this_property": ["HSE06 single point with band energies (60 atoms, 18 k-points, bands at 6 k-points): 43 s on 32 vCPUs (Intel Xeon).", "r²SCAN+rVV10 single point with independent-particle optics (60 atoms, 48 k-points, 250 bands, k·p interpolation between the k-points): 2.0 min on 16 vCPUs (Intel Xeon).", "r²SCAN+rVV10 single point with independent-particle optics (60 atoms, 48 k-points, 1 k-point for the optics, 86 empty bands): 45 s on 16 vCPUs (Intel Xeon).", "Together these used 67 vCPU-minutes."]}}